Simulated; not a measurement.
{"formula": "V4Rh5In", "space_group": "P4/mmm", "property": "magnetic ground state among collinear orders", "method": {"name": "r²SCAN", "program": "dft", "known_error": "On metals of V to Ni other than oxides and halides in our tests, it told rightly whether a magnet has a net moment or is an antiferromagnet in 82 of 96, made strong magnets' net moments 14% too large on average, and gave moments to 13 of 22 that have no magnetic order. Its competing phases and elements may have used any of our builds. Put on one zero, their energies agreed within 0.13 meV per atom in nine of ten, but about one magnetic run in fifty ended in another state."}, "notes": ["The moments are spins alone, and a site's is that within a sphere whose radius is about 0.4 of its atom's shortest bond.", "A label such as V1 counts that element's sites, in the structure's order.", "Plain r²SCAN's moments in the antiferromagnetic metals that we tested were about right where the measured ones are large, but 1 to 2 μB too high where those are about 2 μB or less. Plain r²SCAN also gives moments, small or large, to many metals that have no magnetic order."], "caution": "Some of these results are doubtful; see the notes after them.", "structure": {"cell": {"a": 2.815, "c": 17.939}, "sites": [["V", "2g", 0, 0, 0.0983], ["V", "2g", 0, 0, 0.2947], ["Rh", "1c", 0.5, 0.5, 0], ["Rh", "2h", 0.5, 0.5, 0.1948], ["Rh", "2h", 0.5, 0.5, 0.3859], ["In", "1b", 0, 0, 0.5]], "relaxed_in": "r²SCAN", "starting_structure": "a calculated one from the Alexandria database"}, "values": {"magnetic_order": "antiferromagnetic", "kind_of_order_is_decided_in_this_method": false, "net_moment_μB_per_formula_unit": 0.0, "site_moments_μB": {"V1": [1.06, -1.06], "V2": [1.0, -1.0], "Rh2": [0.03, -0.03], "Rh3": [0.07, -0.07]}, "list_of_orders": [{"order": "the ground state's order (spins opposed in none of the V1–V1 pairs at 2.81 Å, all at 3.51 Å, all of the V1–V2 pairs at 3.52 Å and all of the V2–V2 pairs at 7.36 Å)", "energy_meV_per_magnetic_atom": -6.8}, {"order": "spins opposed in none of the V1–V1 pairs at 2.81 Å, none at 3.51 Å, all of the V1–V2 pairs at 3.52 Å and all of the V2–V2 pairs at 7.36 Å", "energy_meV_per_magnetic_atom": -5.8}, {"order": "spins opposed in none of the V1–V1 pairs at 2.81 Å, all at 3.51 Å, none of the V1–V2 pairs at 3.52 Å and none of the V2–V2 pairs at 7.36 Å", "energy_meV_per_magnetic_atom": -4.7}, {"order": "parallel spins", "energy_meV_per_magnetic_atom": 0}, {"order": "spins opposed in all of the V1–V1 pairs at 2.81 Å and none at 3.51 Å (0.7 μB on only half of the V)", "energy_meV_per_magnetic_atom": 42}]}, "ground_state": {"method": "r²SCAN", "program": "dft", "energy_above_hull_meV_per_atom": 49}, "notes_on_the_results": {"notes": ["By their coarse meshes of k-points, the list's energies can be several meV off.", "The magnetic order is undecided, since the lowest states are too close to rank with confidence. One of them has a net moment of 2.0 μB per formula unit, and the values are for another. Spins are parallel out to 2.81 Å, and opposed in all of the V1–V2 pairs at 3.52 Å and in all of the V1–V1 pairs at 3.53 Å. The spins form alternating (001) layers, 3.5 to 7.4 Å apart.", "This is the lowest state found from 28 collinear starts. The list's distances and energies, per V, are from rougher runs with fewer k-points, on the structure relaxed from parallel spins. With the two compared states relaxed and with the full k-points, this state lies 7.2 meV per V below parallel spins. The list leaves out further states, from −4.3 up."]}}